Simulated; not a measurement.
{"formula": "BaSc2(SeO3)4", "space_group": "P-1", "property": "dielectric response", "method": {"name": "r²SCAN perturbation theory, at 0 K", "program": "dft", "known_error": "In our tests against measurements, in r²SCAN, electronic permittivities under 5, in transition metals' compounds, were typically 10% off (4 crystals), and static ones under 20 were 4% off (85, mostly measured at room temperature)."}, "notes": ["The indices and the reflectance, at normal incidence, hold well below the gap and above the vibrations, and the polarisability is by Clausius and Mossotti's relation. A single permittivity is a mean over directions, and the single index and the reflectance follow from the mean electronic permittivity. The principal indices are listed lowest first, and the birefringence is their spread.", "Tensors have x along a and y in the plane of a and b, and a Born tensor is that of the atom at its site's listed position, with a row for each direction of the field. An element's sites are numbered in the structure's order.", "The listed frequencies are harmonic, at Γ and transverse, with each degenerate set given once. Stability away from Γ wasn't calculated.", "The remaining notes are on the crystal's structure and ground state.", "The gap in r²SCAN is typically 20 to 30% too narrow, by our tests."], "structure": {"cell": {"a": 5.374, "b": 7.079, "c": 7.975, "alpha": 85.67, "beta": 89.52, "gamma": 85}, "sites": [["Ba", "1a", 0, 0, 0], ["Sc", "1b", 0, 0, 0.5], ["Sc", "1e", 0.5, 0.5, 0], ["Se", "2i", 0.0063, 0.5479, 0.735], ["Se", "2i", 0.4766, 0.1992, 0.687], ["O", "2i", 0.0231, 0.7119, 0.5721], ["O", "2i", 0.16, 0.6424, 0.8936], ["O", "2i", 0.2459, 0.9359, 0.2999], ["O", "2i", 0.2744, 0.03, 0.6782], ["O", "2i", 0.2976, 0.4155, 0.2095], ["O", "2i", 0.4368, 0.241, 0.895]], "relaxed_in": "r²SCAN", "starting_structure": "a calculated one from the Open Quantum Materials Database"}, "values": {"static_permittivity": 13.0, "electronic_permittivity": 3.34, "ionic_permittivity": 9.68, "refractive_index": 1.83, "principal_refractive_indices": [1.752, 1.839, 1.886], "birefringence": 0.134, "reflectance_below_the_gap": 0.085, "electronic_polarisability_Å3_per_formula_unit": 31.5, "static_permittivity_tensor": [[19.9, 1.71, -0.74], [1.71, 9.4, 0.4], [-0.74, 0.4, 9.7]], "electronic_permittivity_tensor": [[3.55, 0.03, -0.01], [0.03, 3.12, 0.11], [-0.01, 0.11, 3.34]], "born_charges_e": [{"site": "Ba", "mean": 2.71, "tensor": [[2.57, 0.01, 0.11], [-0.09, 2.69, -0.26], [-0.06, 0.03, 2.88]]}, {"site": "Sc1", "mean": 4.47, "tensor": [[4.47, 0.05, -0.1], [0.25, 4.55, 0.99], [0.14, -1.01, 4.38]]}, {"site": "Sc2", "mean": 4.24, "tensor": [[4.86, 0.02, -1.08], [0.21, 3.7, 0.12], [0.48, 0.52, 4.17]]}, {"site": "Se1", "mean": 2.91, "tensor": [[3.21, 0.3, 0.28], [0.54, 1.96, -0.67], [-0.22, -0.27, 3.57]]}, {"site": "Se2", "mean": 2.81, "tensor": [[3.63, 0.07, 0.18], [-0.16, 2.45, 0.9], [0, 0.98, 2.33]]}, {"site": "O1", "mean": -1.99, "tensor": [[-0.93, -0.27, 0.18], [-0.11, -2.68, 0.81], [0.1, 1.68, -2.35]]}, {"site": "O2", "mean": -1.89, "tensor": [[-2.16, -0.14, -1.09], [0.17, -1.46, -0.09], [-0.9, -0.55, -2.06]]}, {"site": "O3", "mean": -1.94, "tensor": [[-2.81, 1.25, 0.13], [0.77, -1.42, -0.2], [0.51, -0.35, -1.61]]}, {"site": "O4", "mean": -1.87, "tensor": [[-2.61, -1.17, -0.44], [-0.82, -1.51, -0.31], [-0.74, -0.52, -1.48]]}, {"site": "O5", "mean": -1.9, "tensor": [[-2.98, 0.11, 1.28], [-0.5, -0.95, 0.25], [1.03, 0.01, -1.78]]}, {"site": "O6", "mean": -1.83, "tensor": [[-1.29, -0.19, 0.02], [-0.08, -1.86, -1.12], [-0.07, -0.75, -2.34]]}], "infrared_active_frequencies_cm-1": [34, 70, 74, 88, 97, 118, 137, 142, 158, 183, 203, 226, 249, 263, 281, 297, 306, 336, 348, 398, 430, 440, 471, 518, 669, 701, 709, 731, 837, 859], "permittivity_that_each_adds": [3.41, 0.44, 0.42, 0.15, 0.32, 0.26, 0.08, 0.13, 0.18, 0.08, 0.23, 0.14, 0.19, 0.24, 0.78, 0.46, 0.23, 0.41, 0.05, 0.12, 0.11, 0.07, 0.15, 0.1, 0.25, 0.26, 0.17, 0.19, 0.04, 0.02], "other_optical_frequencies_cm-1": [78, 98, 109, 122, 127, 151, 164, 201, 221, 241, 281, 308, 353, 394, 411, 427, 464, 524, 687, 720, 726, 829, 847, 882], "highest_polar_longitudinal_frequency_cm-1": 881}, "ground_state": {"method": "r²SCAN", "program": "dft", "energy_above_hull_meV_per_atom": 0, "magnetic_order": "none"}, "notes_on_the_results": {"notes": ["Of the 9.68 that the ions add to the mean permittivity, 3.41 comes from the vibration at 34 cm⁻¹ (kinetic energy 69% Ba, 17% O and 11% Se) and 0.78 from that at 281 cm⁻¹ (63% Sc and 34% O). The polar vibrations' mean frequency, weighted by what each adds and taken over inverse squares, is 55 cm⁻¹.", "The lowest optical vibration's kinetic energy is 69% Ba, 17% O and 11% Se, and the highest one's 91% O.", "The structure's symmetry forbids piezoelectricity."]}, "run_times": {"this_property": ["r²SCAN DFPT Γ-point phonons, permittivity and Born charges with their ground state (19 atoms, 36 k-points, further k-points of its own for the field's response): 62 s on 16 vCPUs (AMD EPYC)."]}}